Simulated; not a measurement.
{"formula": "WO(PO4)", "space_group": "Pna2_1", "property": "band gap and magnetic moments under pressure", "method": {"name": "r²SCAN+U (U = 3 eV on W), from cells of slightly less and more volume with the shape and atoms relaxed, at 0 K", "program": "dft", "known_error": "In our tests of r²SCAN on nine mostly stiff crystals without moments, the gap's dE/d ln V was on average 1.0 eV from the measured one and its dE/dP 7 meV per GPa, though a soft crystal's error per GPa can be many times that, and those tests say nothing of a magnet's slopes."}, "notes": ["The slopes leave out spin–orbit coupling, which can change them.", "The remaining notes are on the crystal's structure and ground state.", "A real form can lie above another if it is made at high pressure or temperature. DFT can also misrank two forms, as r²SCAN puts rutile above anatase, and hcp Co above bcc.", "The gap in r²SCAN+U may be too narrow, but a U on Mo or W can also open a gap in a crystal that is really a metal.", "The magnetic orders were compared without spin–orbit coupling, which is strong on W, and can change which is lowest.", "r²SCAN+U can choose the wrong magnetic order, or give one to a crystal that really has none.", "A U can give moments to a compound with one d electron that really has none, as it does the metal SrVO₃, and VO₂, whose ions really pair."], "caution": "Some of these results are doubtful; see the notes after them.", "structure": {"cell": {"a": 11.301, "b": 6.602, "c": 5.256}, "sites": [["W", "4a", 0.0614, 0.1677, 0], ["P", "4a", 0.1558, 0.47, 0.4925], ["O", "4a", 0.0073, 0.0212, 0.3052], ["O", "4a", 0.0868, 0.667, 0.5157], ["O", "4a", 0.119, 0.3219, 0.7007], ["O", "4a", 0.1328, 0.3709, 0.2321], ["O", "4a", 0.213, 0.0133, 1.0199]], "relaxed_in": "r²SCAN+U (U = 3 eV on W)", "starting_structure": "a measured one from the Crystallography Open Database"}, "values": {"gap_slope_with_pressure_meV_per_GPa": 1.0, "gap_slope_with_log_volume_eV": -0.07, "least_direct_gap_slope_with_log_volume_eV": -0.25, "log_moment_slope_with_log_volume": 0.15, "hydrostatic_bulk_modulus_GPa": 67.7}, "ground_state": {"method": "r²SCAN+U", "program": "dft", "energy_above_hull_meV_per_atom": 6, "band_gap_eV": 0.97, "band_gap_with_spin_orbit_eV": 0.99, "magnetic_order": "ferromagnetic"}, "notes_on_the_results": {"notes": ["With 2% less and more volume (steps of 0.02 in ln V), and the shape and atoms relaxed, in the same magnetic order, the pressure changes by +1.41 and −1.30 GPa, which is a bulk modulus of 67.7 GPa. Each 1% of volume changes a by 0.21%, b by 0.43% and c by 0.36%.", "The r²SCAN+U gap changes by +3 meV when squeezed and by +1 meV when stretched, so dE/d ln V is −0.07 eV and dE/dP is 1.0 meV per GPa. The two sides differ, so that slope is rough.", "The least direct gap changes by +8 meV when squeezed and by −1 meV when stretched, so its dE/d ln V is −0.25 eV and its dE/dP is 3.7 meV per GPa. The two sides differ, so that slope is rough.", "The integral of the spin density's size, which is 0.17 μB per atom, changes by −0.27% when squeezed and by +0.33% when stretched, so d ln m/d ln V is 0.15. The net moment doesn't change.", "Its elastic constants didn't settle whether the structure is mechanically stable, and these results are for it with its symmetry kept.", "A slope of under 1 eV in the volume is within the method's error, so even its sign is unsure.", "The remaining notes are on the crystal's structure and ground state.", "The crystal lies 6 meV per atom above another structure of this formula, one from the Materials Project in space group P2_12_12_1."]}, "run_times": {"this_property": ["r²SCAN+U relaxation in a fixed cell, 6 runs (28 atoms, 108 k-points, spin-polarised): from 70 s (4 steps) to 2.1 min (7 steps) on 16 vCPUs (AMD EPYC), summing to 9.8 min.", "r²SCAN+U single point with band energies, 3 runs (28 atoms, 108 k-points, spin-polarised): from 40 s to 47 s (both of those: bands at 30 k-points) on 16 vCPUs (AMD EPYC), summing to 2.2 min.", "Together these used 3.2 vCPU-hours."]}}